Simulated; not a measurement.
{"formula": "Ba3La4O9", "space_group": "R3", "property": "effective masses", "method": {"name": "r²SCAN without spin–orbit coupling or phonons, as the bare bands' conductivity masses, averaged over each edge's carriers at 300 K", "program": "The DFT code and BoltzTraP2 26.3.1", "known_error": "We have no test on bands as narrow as its holes', whose masses depend strongly on the functional, and whose real carriers often hop as small polarons, while in our tests the electrons' masses of 12 semiconductors were 8% off HSE06's."}, "notes": ["A carrier's mass is the harmonic mean over directions.", "The distance to the next band is the least at one k-point, among the states within 0.1 eV of the edge.", "The remaining notes are on the crystal's structure and ground state.", "The gap in r²SCAN is typically 20 to 30% too narrow, by our tests."], "structure": {"cell": {"a": 6.364, "c": 27.08}, "sites": [["Ba", "3a", 0, 0, 0], ["Ba", "3a", 0, 0, 0.1722], ["Ba", "3a", 0, 0, 0.5729], ["La", "3a", 0, 0, 0.305], ["La", "3a", 0, 0, 0.4324], ["La", "3a", 0, 0, 0.7401], ["La", "3a", 0, 0, 0.8691], ["O", "9b", 0.0183, 0.6154, 0.0333], ["O", "9b", 0.0732, 0.3376, 0.92], ["O", "9b", 0.0776, 0.7357, 0.4791]], "relaxed_in": "r²SCAN", "starting_structure": "a calculated one from the Alexandria database"}, "values": {"electron_mass_mₑ": 0.72, "electron_masses_by_direction_mₑ": {"in the ab plane": 0.76, "along c": 0.66}, "electron_density_of_states_mass_mₑ": 0.68, "effective_density_of_conduction_states_at_300_K_per_cm3": 1.4e+19, "conduction_bottom_at": "Γ", "distance_to_the_next_conduction_band_eV": 1.04, "hole_mass_mₑ": 3.7, "hole_masses_by_direction_mₑ": {"in the ab plane": 3.4, "along c": 4.5}, "hole_density_of_states_mass_mₑ": 4.2, "effective_density_of_valence_states_at_300_K_per_cm3": 2.2e+20, "valence_top_at": "Γ", "distance_to_the_next_valence_band_eV": 0.07}, "ground_state": {"method": "r²SCAN", "program": "dft", "energy_above_hull_meV_per_atom": 55, "magnetic_order": "none"}, "run_times": {"this_property": ["r²SCAN single point with band energies (16 atoms, 32 k-points, bands at 35 k-points): 24 s on 4 vCPUs (AMD EPYC).", "r²SCAN single point with band energies, 4 runs (16 atoms, 32 k-points): from 31 s (bands at 253 k-points) to 52 s (bands at 320 k-points) on 16 vCPUs (AMD EPYC), summing to 2.5 min.", "BoltzTraP2, band interpolation and Boltzmann transport (16 atoms, 6 bands, 433 irreducible k-points): 6 s on 4 vCPUs (AMD EPYC).", "Together these used 42 vCPU-minutes."]}}